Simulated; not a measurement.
{"formula": "ZrCuAgAl", "space_group": "F-43m", "property": "orbital make-up of the electronic states", "method": {"name": "r²SCAN, with Löwdin's projections of the states", "program": "our DFT code", "known_error": "In our tests on 61 crystals, our DFT code and VASP agreed within 0.05 eV on a centre and 1 point on a share nine times in ten, but another choice of orbitals often changes a share by 10 to 60% of itself, and typically moves a centre by 0.1 eV, or by 0.3 for an early metal's d and 0.7 for a metal's p."}, "notes": ["Our DFT code projects the states on free atoms' orbitals, made orthogonal by Löwdin's method, and our own script averages over energy, so counts and shares are approximate.", "A shell's centre is the mean energy of the middle 80% of its filled states, over all its element's atoms, and its marks are the means around their 10% and 90% points. Its count includes its share of the bonds, so a formally empty shell has one too.", "Energies are from the Fermi level, and states are counted down to −12 eV, or −17 for Zr 4d and Al 3p. A shell may have gaps between its marks, so its centre is a mean and needn't be a level. Weight in a distant band can pull a mark far out, and the centre too.", "Densities of states are of both spins, and are converged to about 5%, except beside narrow peaks and in dips. Those at the Fermi level are averaged over about 0.1 eV, so beside a steep edge they take in its tail.", "The rest of the states lies in shells that aren't named, such as most elements' outer s, or in no orbital, as between the atoms. Most metals' empty p shells aren't projected on, so their neighbours' counts and shares take in part of that weight."], "values": {"filled_shells": {"Zr 4d": {"electrons_per_atom": 3.3, "centre_eV": -2.76, "lower_mark_eV": -6.5, "upper_mark_eV": -0.6}, "Cu 3d": {"electrons_per_atom": 9.7, "centre_eV": -3.65, "lower_mark_eV": -4.3, "upper_mark_eV": -2.8}, "Ag 4d": {"electrons_per_atom": 9.7, "centre_eV": -6.23, "lower_mark_eV": -6.9, "upper_mark_eV": -4.9}, "Al 3p": {"electrons_per_atom": 2.8, "centre_eV": -3.35, "lower_mark_eV": -6.6, "upper_mark_eV": -1.0}}, "states_at_the_fermi_level_per_eV_per_atom": 0.32, "mean_states_per_eV_per_atom_in_ranges_from_the_fermi_level": {"−1.5 to 0 eV": 0.37, "−0.3 to 0 eV": 0.29, "0 to 0.3 eV": 0.38, "0 to 1.5 eV": 0.67}, "shares_at_the_fermi_level_percent": {"Zr 4d": 58, "Al 3p": 16, "Cu 3d": 6, "Ag 4d": 5, "the rest": 16}, "states_at_the_fermi_level_per_eV_per_atom_of_its_element": {"Zr 4d": 0.73, "Cu 3d": 0.073, "Ag 4d": 0.061, "Al 3p": 0.2}}, "structure": {"cell": {"a": 6.418}, "sites": [["Zr", "4a", 0, 0, 0], ["Cu", "4c", 0.25, 0.25, 0.25], ["Ag", "4d", 0.75, 0.75, 0.75], ["Al", "4b", 0.5, 0.5, 0.5]], "relaxed_in": "r²SCAN", "starting_structure": "a calculated one from the Open Quantum Materials Database"}, "ground_state": {"method": "r²SCAN", "program": "our DFT code", "energy_above_hull_meV_per_atom": 121, "magnetic_order": "none"}, "notes_on_the_results": {"notes": ["Within 1.5 eV of the Fermi level the density of states, per eV and atom and averaged over about 0.1 eV, is highest (1.24) at +1.45 eV. Within 1.5 eV of the Fermi level it is lowest (0.21) at −0.50 eV."]}, "run_times": {"this_property": ["Our DFT code, r²SCAN single point with density of states (4 atoms, 10×10×10 k-mesh, 18×18×18 k-mesh for the density of states): 34 s on 4 vCPUs (Intel Xeon)."]}}